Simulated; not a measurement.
{"formula": "BeCN2", "space_group": "I-4m2", "property": "point defect", "of": {"defect": "interstitial Be"}, "method": {"name": "DD-RSH-CAM supercell at one k-point, with the atoms held where r²SCAN left them after a search in PBEsol, and corrected for its size", "program": "VASP 6.6.1, with our DFT code for the band gap and the permittivities, and pydefect 0.10.1 for the correction"}, "notes": ["Charges from +2 to −4 were calculated, in a supercell of 80 atoms whose images lie 9.5 Å apart. There, at one mean-value k-point, away from Γ, VASP relaxed 15 defect structures with PBEsol, and then, with r²SCAN, the best at each charge that the defect held. A relaxation stops, often at its first step in the second functional, once it is predicted to gain under 4 meV more in the first or 8 meV in the second, and that gain is counted. One that runs out of steps may have up to 50 meV left. The size correction (after Kumagai and Oba) uses a static permittivity of 4.4 to 10.4 by axis.", "Each charge's spin was chosen at a k-point that splits degenerate levels, and in PBEsol unless another came close there, so a higher one may be the true one. Only its likeliest places were calculated, so a lower one may have been missed. Only the nearest neighbours are listed, so longer bonds may be left out.", "The remaining notes are on the crystal's structure and ground state.", "The gap in r²SCAN is typically 20 to 30% too narrow, by our tests."], "caution": "Some of these results are doubtful; see the notes after them.", "structure": {"cell": {"a": 2.97, "c": 8.571}, "sites": [["Be", "2a", 0, 0, 0], ["C", "2c", 0, 0.5, 0.25], ["N", "4f", 0, 0.5, 0.1076]], "relaxed_in": "r²SCAN", "starting_structure": "a calculated one from the Alexandria database"}, "values": {"host_band_gap_eV": 6.46, "stable_charges": null, "transition_levels": [{"charges": "+2/0", "above_valence_band_eV": 2.35, "below_conduction_band_eV": 4.12}, {"charges": "0/-1", "above_valence_band_eV": null, "below_conduction_band_eV": null}, {"charges": "-1/-2", "above_valence_band_eV": null, "below_conduction_band_eV": null}, {"charges": "-2/-3", "above_valence_band_eV": null, "below_conduction_band_eV": null}, {"charges": "-3/-4", "above_valence_band_eV": null, "below_conduction_band_eV": null}]}, "ground_state": {"method": "r²SCAN", "program": "our DFT code", "energy_above_hull_meV_per_atom": 57, "magnetic_order": "none"}, "notes_on_the_results": {"notes": ["VASP then ran DD-RSH-CAM on seven of the defect's structures and on the perfect cell, with the atoms held. Those are the states that were stable in r²SCAN or might become so, and the hybrid hasn't tested any other charge. The valence-band top is the perfect cell's highest level, moved by r²SCAN's step from its k-point to the true top, and the gap of 6.5 eV is DD-RSH-CAM's by our DFT code. DD-RSH-CAM's share of exact exchange falls from 100% at short range to 29% at long range, which is the inverse of the crystal's electronic permittivity, and is half way between at 0.3 Å.", "The study in r²SCAN has these doubts. At a charge of −1, but for the move of the conduction-band bottom to HSE06's, electrons are bound hardly more deeply than in the perfect crystal, if at all, and may lie on the host. So that charge isn't counted. At a charge of −3, but for the move of the conduction-band bottom to HSE06's, electrons are bound hardly more deeply than in the perfect crystal, if at all, and may lie on the host. So that charge isn't counted. Whether a charge more negative than 0 is stable isn't known, since that turns on an energy that this method can't give. The hybrid ran only on its structures, so a level beside a charge of −1 and −3 isn't settled here either.", "As the Fermi level rises through the gap, the defect's charge seems to go from +2 to 0, then −1, then −2, then −3, then −4. (+2/0) lies 2.35 eV above the valence-band top and 4.12 eV below the conduction-band bottom. It takes more than one electron at once (negative U), and there the charge +1 lies 1.13 eV higher. (0/−1) isn't settled, and came out 4.90 eV above the valence-band top and 1.56 eV below the conduction-band bottom. (−1/−2) isn't settled, and came out 5.63 eV above the valence-band top and 0.84 eV below the conduction-band bottom. (−2/−3) isn't settled, and came out 5.73 eV above the valence-band top and 0.74 eV below the conduction-band bottom. (−3/−4) isn't settled, and came out 6.20 eV above the valence-band top and 0.27 eV below the conduction-band bottom.", "Counting from the valence-band top, the study from r²SCAN's energies, in HSE06's gap of 5.0 eV, has (+2/0) at 1.60 eV; (0/−1) at 3.96 eV; (−1/−3) at 4.71 eV. That puts (+2/0) 3.41 eV, (0/−1) 1.05 eV and (−1/−3) 0.29 eV below HSE06's conduction-band bottom. Not all of that study's levels are settled.", "At a charge of +2, it has 4 N at 1.67 Å. At a charge of 0, it has 4 N at 1.65 to 1.69 Å, and 2 C atoms have moved 0.7 Å off their sites. At a charge of −1, with one unpaired electron and 82% of the atoms' spin on two N and two C, it has 4 N at 1.65 to 1.73 Å, and 2 C atoms have moved 0.7 to 0.8 Å off their sites. At a charge of −2, it has 4 N at 1.63 to 1.71 Å, and 3 C atoms have moved 0.8 Å off their sites. At a charge of −3, with one unpaired electron and 51% of the atoms' spin on two C and one N, it has 4 N at 1.62 to 1.73 Å, and 4 C atoms have moved 0.7 Å off their sites.", "That near the conduction-band bottom, and at so high a charge, (−3/−4) may not lie in the gap at all, given the error of the correction for the cell's size. At a charge of −1 or −2 or −3 or −4 the defect has more electrons than its kind usually holds. The extra electrons may be trapped on the host's atoms beside it, and no run shows whether they would be lower if trapped far away.", "The remaining notes are on the crystal's structure and ground state.", "The crystal lies 57 meV per atom above another structure of this formula, one from our own calculations in space group Cmc2_1."], "on_the_method": {"known_error": "This sort of defect wasn't checked systematically, but donors' levels deeper than 0.1 eV were 0.4 eV from measured ones on average, and anion vacancies' 0.2 eV."}}, "run_times": {"this_property": ["Our DFT code, r²SCAN DFPT permittivity and Born charges with their ground state (4 atoms, 243 k-points, further k-points of its own for the field's response): 7 s on 4 vCPUs (AMD EPYC).", "Our DFT code, RPA@r²SCAN dielectric matrix at one q-point with its ground state (4 atoms, 9 k-points, 339 empty bands, 150 eV screening cutoff): 4 s on 4 vCPUs (Intel Xeon).", "Our DFT code, DD-RSH-CAM single point (4 atoms, 147 k-points): 45 s on 16 vCPUs (Intel Xeon).", "Our DFT code, DD-RSH-CAM's screened stand-in single point with band energies (4 atoms, 147 k-points, bands at 4 k-points): 46 s on 16 vCPUs (Intel Xeon).", "Our DFT code, r²SCAN single point (4 atoms, 243 k-points): 4 s on 4 vCPUs (AMD EPYC).", "Our DFT code, HSE06 single point with band energies (4 atoms, 147 k-points, bands at 4 k-points): 41 s on 16 vCPUs (AMD EPYC).", "Our DFT code, r²SCAN single point with band energies (4 atoms, 512 k-points, bands at 4 k-points): 4 s on 4 vCPUs (AMD EPYC).", "Our DFT code, r²SCAN DFPT Γ-point phonons, permittivity and Born charges with their ground state (4 atoms, 243 k-points, further k-points of its own for the field's response): 11 s on 4 vCPUs (AMD EPYC).", "pydefect, finite-size charge corrections, 25 runs: 2 to 7 s each on 4 vCPUs, summing to 98 s.", "Its runs, timed or not, include those on the perfect crystal, and the semilocal search for the defect's structures."]}}